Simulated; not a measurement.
{"formula": "Sc8C3P2", "space_group": "C2/m", "property": "electric field gradients and quadrupole couplings", "method": {"name": "r²SCAN", "program": "dft", "known_error": "In our tests on 74 crystals, none a known magnet or with a U, 83 quadrupole couplings lay typically 10% from the measured ones, but small ones can be far off, and in four salts with nearly degenerate d orbitals Fe's Mössbauer splittings were mostly 1.6 to 3 times too large."}, "notes": ["The gradients are for atoms at rest. Vzz is the tensor's principal value of largest size. A coupling is the size of eQVzz/h, for the isotope's tabulated quadrupole moment Q (Stone, IAEA, INDC(NDS)-0833, 2021). A site's number counts its element's sites in the structure's order.", "The gradients are those of the magnetic state, whose order, uneven filling of the orbitals or slight distortion can give a site a gradient or an asymmetry that the structure's symmetry forbids. Where it makes a site's atoms differ, the largest is given. An NQR line leaves out the hyperfine field of that order, which would split it."], "caution": "Some of these results are doubtful; see the notes after them.", "structure": {"cell": {"a": 12.829, "b": 6.777, "c": 5.861, "beta": 108.3}, "sites": [["Sc", "4i", 0.0962, 0, 0.4034], ["Sc", "4i", 0.404, 0, 0.5996], ["Sc", "8j", 0.1047, 0.2359, 0.8968], ["C", "2a", 0, 0, 0], ["C", "4h", 0, 0.2566, 0.5], ["P", "4i", 0.2565, 0, 0.8231]], "relaxed_in": "r²SCAN", "starting_structure": "a calculated one from the Alexandria database"}, "values": {"sites": {"Sc1": {"Vzz_1e21_V_per_m2": -4.63, "asymmetry": 0.28, "Vzz_axis": "towards a neighbouring C", "isotope": "45Sc", "quadrupole_coupling_size_MHz": 24.6, "highest_NQR_line_MHz": 5.23}, "Sc2": {"Vzz_1e21_V_per_m2": 6.61, "asymmetry": 0.78, "Vzz_axis": "at 87° to its shortest bond (to C)", "isotope": "45Sc", "quadrupole_coupling_size_MHz": 35.2, "highest_NQR_line_MHz": 7.05}, "Sc3": {"Vzz_1e21_V_per_m2": -2.99, "asymmetry": 0.34, "Vzz_axis": "at 49° to its shortest bond (to C)", "isotope": "45Sc", "quadrupole_coupling_size_MHz": 15.9, "highest_NQR_line_MHz": 3.37}, "C1": {"Vzz_1e21_V_per_m2": -0.88, "asymmetry": 0.14}, "C2": {"Vzz_1e21_V_per_m2": -0.55, "asymmetry": 0.73}, "P": {"Vzz_1e21_V_per_m2": -2.6, "asymmetry": 0.23}}}, "ground_state": {"method": "r²SCAN", "program": "dft", "energy_above_hull_meV_per_atom": 106, "magnetic_order": "ferromagnetic", "kind_of_order_is_decided_in_this_method": false}, "notes_on_the_results": {"notes": ["At C1, C2 and P, a coarser mesh of k-points may change the gradient by up to a quarter, or by 0.04 × 10²¹ V/m² where it is small.", "The remaining notes are on the crystal's structure and ground state.", "The magnetic order is undecided, since a rougher run with opposed spins, which are slight within the atomic spheres, ended near or below parallel spins and wasn't followed up. DFT often gives a metal weak moments that the real one lacks, so this one's may not be real."]}, "run_times": {"this_property": ["r²SCAN single point with electric field gradients, 2 runs (13 atoms, spin-polarised): 81 s (384 k-points) and 1.9 min (825 k-points) on 16 vCPUs (Intel Xeon)."]}}